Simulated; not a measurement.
{"formula": "SrPt2CuAl", "space_group": "I-4m2", "property": "Bader charges", "method": {"name": "r²SCAN, with Bader's analysis of the density", "program": "our DFT code", "known_error": "In our tests on over 100 crystals, our DFT code's and VASP's mean charges of an element differed by 0.01 e in the median, and by about 0.3 e at most, in perchlorates, where our DFT code's match a calculation with all the electrons."}, "notes": ["A Bader charge is not an oxidation state: in a salt it's usually smaller, and in an alloy it also counts how the atoms share the space.", "Our own script averages the atoms' charges, and gives any maximum of the density on a bond between two like atoms of a non-metal or metalloid to those atoms.", "Electrons between the atoms, as in an electride, count as an atom's unless the density has a maximum there.", "The values leave out spin–orbit coupling."], "structure": {"cell": {"a": 4.135, "c": 11.219}, "sites": [["Sr", "2a", 0, 0, 0], ["Pt", "4e", 0, 0, 0.3805], ["Cu", "2c", 0, 0.5, 0.25], ["Al", "2d", 0, 0.5, 0.75]], "relaxed_in": "r²SCAN", "starting_structure": "a calculated one from the Alexandria database"}, "values": {"mean_charges_e": {"Sr": 1.42, "Pt": -1.7, "Cu": 0.12, "Al": 1.87}, "mean_basin_volumes_Å3": {"Sr": 17.4, "Pt": 28.5, "Cu": 13.9, "Al": 7.6}}, "ground_state": {"method": "r²SCAN", "program": "our DFT code", "energy_above_hull_meV_per_atom": 94, "magnetic_order": "none"}, "run_times": {"this_property": ["Our DFT code, r²SCAN single point with Bader charges (5 atoms, 864 k-points): 19 s on 4 vCPUs (AMD EPYC)."]}}